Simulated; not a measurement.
{"formula": "Ba3CdGe2O8", "space_group": "P-3m1", "property": "Bader charges", "method": {"name": "r²SCAN, with Bader's analysis of the density", "program": "our DFT code", "known_error": "In our tests on over 100 crystals, our DFT code's and VASP's mean charges of an element differed by 0.01 e in the median, and by about 0.3 e at most, in perchlorates, where our DFT code's match a calculation with all the electrons."}, "notes": ["Sites are numbered by element in the order of the structure's list, and are given only where an element's atoms differ by 0.05 e or more.", "A Bader charge is not an oxidation state: in a salt it's usually smaller, and in an alloy it also counts how the atoms share the space.", "Our own script averages the atoms' charges, and gives any maximum of the density on a bond between two like atoms of a non-metal or metalloid to those atoms.", "The remaining notes are on the crystal's structure and ground state.", "The gap in r²SCAN is typically 20 to 30% too narrow, by our tests."], "values": {"mean_charges_e": {"Ba": 1.61, "Cd": 1.38, "Ge": 2.39, "O": -1.37}, "charges_of_unlike_sites_e": {"Ba1": 1.65, "Ba2": 1.59}, "mean_basin_volumes_Å3": {"Ba": 23.8, "Cd": 13.3, "Ge": 7.8, "O": 15.3}}, "structure": {"cell": {"a": 5.855, "c": 7.494}, "sites": [["Ba", "1a", 0, 0, 0], ["Ba", "2d", "1/3", "2/3", 0.3413], ["Cd", "1b", 0, 0, 0.5], ["Ge", "2d", "1/3", "2/3", 0.786], ["O", "2d", "1/3", "2/3", 0.0154], ["O", "6i", 0.1728, 0.8272, 0.6936]], "relaxed_in": "r²SCAN", "starting_structure": "a calculated one from the Materials Project"}, "ground_state": {"method": "r²SCAN", "program": "our DFT code", "energy_above_hull_meV_per_atom": 10, "magnetic_order": "none"}, "run_times": {"this_property": ["Our DFT code, r²SCAN single point with Bader charges (14 atoms, 240 k-points): 16 s on 4 vCPUs (Intel Xeon)."]}}